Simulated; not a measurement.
{"step": "RuCl2(CO)* → RuCl(CO)* + Cl*", "face": "RuAl(100)", "about": "Part of a network of reactions for the thermal atomic layer deposition of RuAl on itself. The slab was cut from the crystal at rev-vdW-DF2's lattice (a = 2.993 Å), and is 8.8 Å thick, with its lowest 57% of atoms held and Al outermost. In rev-vdW-DF2 it had the lowest surface energy of 8 endings of 5 low-index faces that aren't polar, each in its smallest cell, at chemical potentials midway between those of the film's equilibria with its two neighbouring solids. In rev-vdW-DF2's tests of this slab with Cl, CO and an adatom, a finer k-mesh than the energies' moved an energy of adsorption by up to 0.02 eV (0.9%), a wider cell (where the site was the same) by 0.02 eV (0.9%), and more held layers by 0.02 eV (1.2%), where the percentages are of those energies' mean size.", "method": "Plane-wave PAW DFT in our DFT code. rev-vdW-DF2 made the structures and vibrations, from starts that learned potentials proposed, and r²SCAN+rVV10, optB88-vdW and RPBE are single points on those structures. optB88-vdW is close kin to rev-vdW-DF2, so their agreement shows little, and RPBE has no dispersion, so it binds large fragments too weakly. A star marks what is adsorbed. Each fragment is alone in its cell on a clean face, where a film that grows is crowded and rough. Energies are electronic, with no zero-point energy unless they say so. The slab is Al48Ru36, with its lowest 48 atoms held, in a cell of 1.07 nm² by 25 Å, with a dipole correction. Its k-mesh is 2×2 shifted for structures and 3×3 for energies, which are extrapolated from a Gaussian smearing of 0.2 eV. Each energy had a search for lower electronic states. rev-vdW-DF2's also tested for a magnet, and the other methods have spin only where it found one. Wavenumbers are with the slab held still, so by the reduced mass the stretch of a bond to one of its atoms is too low, by up to about half where that atom is much the lighter. Reactants and products are each at their lowest found, and apart, from runs that aren't among those timed here. Atoms count as bonded within 1.22 times the sum of their covalent radii plus 0.1 Å, and hollows of different stacking aren't told apart.", "search": "The learned potential PET-MAD began 18 scans and 40 guesses with the bonds half made, and refined the lowest, which it also tried at 24 other places. Another learned potential climbed from 32 copies of the lowest tops. DFT tried 1 of the lowest paths, and a lower one may exist. Moves between sites and conformers are taken to be faster than the step. One calculator jumped between all these structures, which is the likely cause of any warning on its trajectory's energy.", "known_errors": ["Against 15 barriers of small molecules on Ru, Rh, Ir and NiAl, derived from measurements (three are those of functionals that match molecular beams, one of them RPBE), the mean absolute error was 0.41 eV (46% of the mean size) in rev-vdW-DF2, 0.50 (55%) in r²SCAN+rVV10, 0.35 (39%) in optB88-vdW and 0.16 (18%) in RPBE. On average rev-vdW-DF2 put the 7 from the gas 0.56 eV (77%) too low, the 5 splittings on the surface 0.29 eV (31%) too low and the 3 recombinations 0.28 eV (22%) too high. In rev-vdW-DF2, 29 differences between them of over 0.2 eV (0.87 on average) were 58% off, and 86% had the right sign. So rev-vdW-DF2 missed our pass mark (0.2 eV and 25%, with differences under 50% off and 85% right in sign). RPBE met it. Trends between faces are barely tested. No measured case had a halogen, a precursor or a large ligand, or was on Mo or a silicide.", "In all 26 whole reactions that were checked against tabulated enthalpies (of metal halides, carbonyls and RuO₄), all four methods put the way from the gaseous precursor to the film too far uphill, by a mean 1.6 to 1.9 eV a molecule (47% to 57% of the mean size). Their spread doesn't show this error, and how it's shared among the steps is unknown.", "A random 162 steps were searched again on PET-MAD alone, about three times as hard and from another seed. In rev-vdW-DF2 its top was over 0.1 eV lower (about 14% of a typical barrier) in 24, and that much higher in 11. Only 10 of the lower ones were converged saddles that lead to the products, and those were at most 0.5 eV lower.", "As a test of the program alone, VASP made r²SCAN+rVV10 single points on the same structures for 1099 steps of smaller fragments without spin. Its barriers differed from our DFT code's by a mean 0.004 eV (0.6% of their mean size), and by at most 0.03."], "outcome": "The top is a saddle that was converged on DFT's forces, with a negative curvature along its mode. DFT relaxations from its two sides gave the structures before and after it. Those could stop at 0.05 eV/Å, so either may be a shelf and no true minimum.", "top_above_the_reactants_eV": {"rev-vdW-DF2": 0.14, "r²SCAN+rVV10": 0.21, "optB88-vdW": 0.13, "RPBE": 0.08, "range": "0.13 eV, 93% of their mean size (0.08 eV without RPBE)"}, "reaction_energy_eV": {"rev-vdW-DF2": -0.17, "r²SCAN+rVV10": -0.06, "optB88-vdW": -0.17, "RPBE": -0.5, "range": "0.44 eV, 196% of their mean size (0.11 eV without RPBE)", "signs": "agree"}, "rates": {"about": "By transition-state theory, at kT/h over the highest in free energy of the top and the two sides, with no tunnelling, diffusion or count of equivalent paths. Where two fragments meet, a constant is per site, and is to be multiplied by both coverages. The adsorbate's atoms vibrate harmonically on a rigid slab, with imaginary modes and those under 50 cm⁻¹ raised to that, which understates the entropy of what is loosely bound.", "°C": [200, 300, 400], "forward": {"rev-vdW-DF2_zero_point_change_to_the_top_eV": -0.01, "rev-vdW-DF2_prefactor_over_the_top_at_300_°C_per_s": "4.7e+12", "log10_rate_constant_per_s": {"rev-vdW-DF2": [11.2, 11.5, 11.7], "r²SCAN+rVV10": [10.5, 10.9, 11.2], "optB88-vdW": [11.4, 11.6, 11.8], "RPBE": [11.9, 12.1, 12.2], "range": [1.4, 1.2, 1.0], "range_without_RPBE": [0.9, 0.7, 0.6]}}, "backward": {"rev-vdW-DF2_zero_point_change_to_the_top_eV": 0.0, "rev-vdW-DF2_prefactor_over_the_top_at_300_°C_per_s": "2.1e+11", "log10_rate_constant_per_s": {"rev-vdW-DF2": [7.9, 8.5, 8.9], "r²SCAN+rVV10": [8.5, 9.0, 9.3], "optB88-vdW": [8.1, 8.6, 9.0], "RPBE": [5.2, 6.2, 7.0], "range": [3.3, 2.8, 2.3], "range_without_RPBE": [0.6, 0.5, 0.4]}}}, "in_rev-vdW-DF2": {"apart": {"RuCl2(CO)*": "Ru to 3 Al; C to 1 Al; O to 1 Al; Cl to 1 Al (×2)", "RuCl(CO)*": "Ru to 4 Al and 1 Ru; C to 1 Al; Cl to 1 Al", "Cl*": "Cl to 1 Al"}, "along_the_path": {"before": {"eV_against_the_top_on_the_structures_mesh": -0.15, "parting_Ru1–Cl4_Å": 2.66, "bonded": "Ru to 3 Al; C to 1 Al; O to 1 Al; Cl to 1 Al (×2)"}, "top": {"eV_against_the_top_on_the_structures_mesh": 0.0, "parting_Ru1–Cl4_Å": 3.51, "bonded": "Ru to 2 Al; C to 1 Al; O to 1 Al; Cl to 2 Al; Cl to 1 Al"}, "after": {"eV_against_the_top_on_the_structures_mesh": -0.17, "parting_Ru1–Cl4_Å": 4.98, "bonded": "Ru to 2 Al; C to 1 Al; O to 1 Al; Cl to 1 Al (×2)"}}, "at_the_top": {"bonds_to_the_slab_Å": {"Ru1–Al(s)": [2.41, 2.43], "C2–Al(s)": [2.45], "O3–Al(s)": [2.04], "Cl4–Al(s)": [2.31, 2.83], "Cl5–Al(s)": [2.32]}, "own_bonds_Å": {"Ru1–C2": 1.78, "C2–O3": 1.24, "Ru1–Cl5": 2.49}, "bader_charge_e": -2.98, "bader_charges_e": {"Ru1": -0.53, "C2": 0.48, "O3": -1.32, "Cl4": -0.84, "Cl5": -0.77}, "work_function_eV": {"clean": 3.36, "with_it": 4.58}, "largest_move_of_a_slab_atom_Å": 0.18, "wavenumbers_cm-1": "47i 65 78 83 114 143 159 182 229 234 241 452 473 577 1555", "structure_Å": "Ru1 0.00 0.00 1.85; C2 1.09 -1.39 2.02; O3 1.86 -2.36 2.00; Cl4 -3.41 -0.76 2.21; Cl5 -0.95 2.22 2.46; Al(s) 1.44 0.94 0.14; Al(s) -0.35 -1.56 0.05; Al(s) 2.20 -3.15 0.15; Al(s) -4.39 -2.30 0.05; Al(s) -2.77 0.06 0.15; Al(s) -1.09 2.61 0.18"}}, "run_times": ["a search for a fragment's poses with the learned potential PET-MAD (89 atoms): 425 s on 16 vCPUs (Intel Xeon).", "a search for a step's saddles with the learned potential PET-MAD (89 atoms): 636 s on 16 vCPUs (Intel Xeon).", "rev-vdW-DF2 search for a saddle and its ends in our DFT code, with the learned potential PET-MAD choosing the steps (89 atoms): 462 s on 16 vCPUs (AMD EPYC).", "rev-vdW-DF2 relaxation of a slab in our DFT code (84 atoms): 28 s on 16 vCPUs (AMD EPYC).", "rev-vdW-DF2 single point on a slab in our DFT code, with a search for lower electronic states, 3 runs (84 to 89 atoms): 19 to 236 s each on 16 vCPUs (AMD EPYC).", "r²SCAN+rVV10 single point on a slab in our DFT code, with a search for lower electronic states, 2 runs (84 to 89 atoms): 89 to 209 s each on 16 vCPUs (AMD EPYC, Intel Xeon).", "optB88-vdW single point on a slab in our DFT code, with a search for lower electronic states, 2 runs (84 to 89 atoms): 42 to 157 s each on 16 vCPUs (AMD EPYC, Intel Xeon).", "RPBE single point on a slab in our DFT code, with a search for lower electronic states, 2 runs (84 to 89 atoms): 21 to 64 s each on 16 vCPUs (AMD EPYC).", "searches for saddles and their ends with a learned potential, and not DFT (89 atoms): 7 s on one shared H100.", "rev-vdW-DF2 force constants of an adsorbate by finite differences in our DFT code (89 atoms): 1,040 s on 16 vCPUs (Intel Xeon)."]}